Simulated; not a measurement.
{"formula": "Sr2Pd4AlSn3", "space_group": "P-4m2", "property": "plasma frequency and Fermi velocity", "method": {"name": "r²SCAN", "program": "The DFT code and BoltzTraP2 26.3.1", "known_error": "In our tests on 28 metals, its plasma frequencies missed the measured ones by 13% in the median and were mostly too high, most of all in the magnets Fe and FeSn, at 1.7 and 2.6 times the measured."}, "notes": ["BoltzTraP2 interpolated the bands from 1470 irreducible k-points. The sums over the Fermi surface are at 300 K, without spin–orbit coupling. The plasma frequency is Drude's, unscreened. All electrons are taken to have one mean free path λ, which isn't calculated. Correlations that make electrons heavier are left out."], "values": {"plasma_frequency_eV": 4.85, "rms_fermi_velocity_1e5_m_per_s": 6.26, "resistivity_times_mean_free_path_1e-16_ohm_m2": 13.5, "lowest_plasma_frequency_eV": 3.9, "highest_plasma_frequency_eV": 5.26, "resistivity_times_mean_free_path_along_best_axis_1e-16_ohm_m2": 11.1, "resistivity_times_mean_free_path_along_worst_axis_1e-16_ohm_m2": 24.2}, "structure": {"cell": {"a": 4.556, "c": 10.821}, "sites": [["Sr", "2g", 0, 0.5, 0.2487], ["Pd", "1a", 0, 0, 0], ["Pd", "1b", 0.5, 0.5, 0], ["Pd", "2g", 0, 0.5, 0.6241], ["Al", "1c", 0.5, 0.5, 0.5], ["Sn", "1d", 0, 0, 0.5], ["Sn", "2g", 0, 0.5, 0.8725]], "relaxed_in": "r²SCAN", "starting_structure": "a calculated one from the Alexandria database"}, "ground_state": {"method": "r²SCAN", "program": "dft", "energy_above_hull_meV_per_atom": 55, "magnetic_order": "none"}, "notes_on_the_results": {"notes": ["The plasma frequency is 5.26 eV in the ab plane and 3.90 along c, with a root mean square of 4.85. On their own k-mesh, these sums have 0.52 states per eV and atom at the Fermi level.", "The resistivity times λ is 11.1 × 10⁻¹⁶ Ω m² in the ab plane and 24.2 along c, with a harmonic mean of 13.5."]}, "run_times": {"this_property": ["r²SCAN single point with band energies (10 atoms, 196 k-points, bands at 40 k-points): 36 s on 4 vCPUs (Intel Xeon).", "r²SCAN single point with band energies, 9 runs (10 atoms, 196 k-points): from 10 s (bands at 105 k-points) to 34 s (bands at 320 k-points) on 16 vCPUs (AMD EPYC), summing to 3.4 min.", "BoltzTraP2, band interpolation and Boltzmann transport, 5 runs (10 atoms, 8 bands): from 6 s (40 irreducible k-points) to 18 s (1,470 irreducible k-points) on 4 vCPUs (AMD EPYC), summing to 45 s.", "Together these used 59 vCPU-minutes."]}}